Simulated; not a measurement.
{"kind": "the pinning of a ferroelectric domain wall by a point defect", "material": "PbTiO₃", "phase": "the tetragonal perovskite (P4mm), whose non-polar parent is cubic", "condition": "on its own relaxed lattice", "wall": "head-to-tail 90° wall on (101)", "defect": "W in place of Ti, with a charge of +2", "site": "at (0.5, 0.5, 0.5) of the non-polar parent's cell", "method": "Plane-wave PAW DFT at 0 K, with no applied field and no zero-point energy, in our DFT code, whose builds are named with the runs below. The main method is r²SCAN+rVV10, on whose forces the structures were relaxed. The periodic cell has 260 sites and two walls, and is 37 Å long. Its vectors are held at the clean cell's for each place. The defect repeats every 9.6 Å along the wall, one to 89 Å², and every energy is for that area. A uniform background balances its charge, with no correction. Its images make a charged sheet, whose field can attract a wall that is more polarisable than a domain. One wall was put at 7 places, 1.4 Å apart. At each, the defect began on its own site, wherever the switching had carried that, and its diffusion wasn't searched. Deep in a domain the defect lies 10.0 Å or more from either wall. Each time DFT relaxed it, the learned potential PET-MAD then relaxed 11 shaken copies, and DFT tried the lowest other forms that it found, and those from the wall's other places, if any. These walls slide easily, so each was held in place by one weighted sum of the polar shifts about it, with steps that PET-MAD proposed, and the barriers are read from those seven energies, which makes them lower bounds. At the lowest place the wall was then let go. The values in r²SCAN, PBEsol, LDA and HSE06 are single points on the main method's structures, which tend to agree better than separate relaxations would. In one test such points' barriers in the LDA and HSE06 changed by 15 mJ/m² with the cell's length, which is more than this wall's whole barrier, so those aren't given. Our DFT code's energies are on a shifted 2×2×1 k-mesh, at a cutoff of 540 eV (510 in HSE06). Its search for lower electronic states was on for each of those points, which were closed shells, without spin.", "numerical_checks": "For 55 cases in AlN, GaN and ZnO, a cell of 1.5 or 2 times the area, with longer columns, changed 54 bindings by 0.012 eV on average (7% of their mean size, and 0.15 eV at most, though some under 0.04 eV rose by half or more), and one by 0.22 eV, or 46% (GaN's N vacancy with a charge of +3, which took another form in the wider cell). But the barrier through the defect, less the clean wall's, fell in 46 of the 47 that have one, on average by about 100% of its mean size, and in nine enough to change its sign. For three defects in PbTiO₃, at 2.25 times the area, those two changes were 27% and 87%. For six at HfO₂'s Pbca wall, at twice the area, they were 7% and 104%, and for a charged vacancy the second changed sign. At another of HfO₂'s (010) walls three bindings fell by 8 to 38%, most for a charged vacancy that had held the wall partway through a step. So barriers, and such bindings, hold only for the cell that is named. Other walls of fluorites, and the niobates, hadn't been compared so. In 16 cases VASP's bindings on the same structures differed by 4% on average. Three times as many shaken copies changed none of 15 defects in AlN, HfO₂ and PbTiO₃ by over 1 meV, but shakes can miss a lower form altogether. Only fluorites can have had such starts, and the method says if they did. ", "series": ["The head-to-tail 90° wall on (101), in PbTiO₃, on its own relaxed lattice, with a defect at (0.5, 0.5, 0.5) of the non-polar parent's cell, in a supercell of 260 sites, changing the defect"], "lab_check": "No measured barrier or binding energy was found, nor any directly measured wall energy, so those are unchecked. The check on walls' widths was missed. In the main method PbTiO₃'s 90° wall has a width 2ξ of 3.5 Å, against 10 to 15 Å imaged at room temperature (65 to 77% less), and its energy of 70 mJ/m² is 40% above an estimate from those images (both as quoted in arXiv:cond-mat/0109257). Its 180° wall on SrTiO₃'s lattice goes from −90% to +90% in 1.4 cells, against 2 to 3 (arXiv:2209.01912). BaTiO₃'s 90° wall couldn't be compared, since its unstrained tetragonal phase is unstable at 0 K. PbTiO₃'s c/a is 1.086 in the main method and 1.167 in plain r²SCAN, against 1.064 at room temperature (2 and 10% more; doi:10.1107/S2052520616005114). Fe paired with an oxygen vacancy pins walls more than Nb does, as the hardening of PZT suggests (PMC5458888).", "doubts": ["Some of these results are doubtful; see the notes after them."], "frame": "The wall lies in the xy plane, with the domain A above it and B below, and a step moves it upwards, so that B grows. From the non-polar parent, A's cations are shifted against its anions towards +x, and B's towards −x, and at a 90° wall both towards +z as well. A row is a line of atoms along x.", "meanings": "The binding energy is how far the lowest of the wall's places lies below the defect deep in the domain that it prefers. It's about zero or negative for a defect that repels the wall. The highest climb is the largest rise from any place to a later one as the wall passes, where steps beyond those calculated are taken to have the clean barrier.", "binding_energy_eV": {"r²SCAN+rVV10": 0.103, "r²SCAN": 0.108, "PBEsol": 0.086, "LDA": 0.087, "HSE06": 0.109}, "energy_deep_in_B_less_that_deep_in_A_eV": {"r²SCAN+rVV10": -0.001, "r²SCAN": 0.0, "PBEsol": 0.0, "LDA": 0.005, "HSE06": 0.005}, "clean_wall's_barrier_eV": {"r²SCAN+rVV10": 0.043, "r²SCAN": 0.047, "PBEsol": 0.047}, "highest_climb_to_pass_the_defect_upwards_and_downwards_eV": {"r²SCAN+rVV10": [0.161, 0.265], "r²SCAN": [0.17, 0.278], "PBEsol": [0.152, 0.238]}, "as_the_wall_passes": {"states": ["defect deep in A", "wall 4.3 Å below the defect", "wall 2.9 Å below the defect", "wall 1.5 Å below the defect", "wall 0.1 Å below the defect", "wall 1.4 Å above the defect", "wall 2.7 Å above the defect", "wall 4.4 Å above the defect", "defect deep in B"], "energies_eV": {"r²SCAN+rVV10": [0.0, 0.094, 0.161, 0.063, -0.025, -0.08, -0.074, -0.104, -0.001], "r²SCAN": [0.0, 0.098, 0.17, 0.067, -0.025, -0.084, -0.078, -0.108, 0.0], "PBEsol": [0.0, 0.083, 0.152, -0.022, -0.069, -0.058, -0.086, 0.0], "LDA": [0.0, 0.098, 0.073, -0.073, -0.087, 0.005], "HSE06": [0.0, 0.111, 0.091, -0.088, -0.109, 0.005]}}, "in_r²SCAN+rVV10": {"clean_wall_energy_mJ_per_m2": 69, "single_domain": {"lattice_Å": {"a": 3.875, "c": 4.21}, "change_of_polarisation_as_the_wall_passes_by_Berry_phases_µC_per_cm2": 142.2}, "deep_in_A": {"W in place of Ti": {"distances_to_the_nearest_counter_ions_Å": [1.78, 1.9, 1.91, 1.91, 1.91, 2.24], "Bader_charge": 3.1}, "furthest_move_of_a_host_atom": "Pb, by 0.22 Å"}, "deep_in_B": {"W in place of Ti": {"distances_to_the_nearest_counter_ions_Å": [1.78, 1.9, 1.91, 1.91, 1.91, 2.24], "Bader_charge": 3.1}, "furthest_move_of_a_host_atom": "Pb, by 0.23 Å"}, "at_the_lowest_of_the_wall's_places": {"W in place of Ti": {"distances_to_the_nearest_counter_ions_Å": [1.78, 1.89, 1.91, 1.91, 1.92, 2.24], "Bader_charge": 3.1}, "furthest_move_of_a_host_atom": "Pb, by 0.22 Å"}}, "from_the_last_filled_level_to_the_first_empty_one_on_the_k-mesh_deep_in_A_deep_in_B_and_at_the_lowest_place_eV": {"r²SCAN+rVV10": [2.19, 2.2, 2.3], "HSE06": [3.03, 3.04, 3.14], "with_the_walls_and_no_defect": {"r²SCAN+rVV10": 2.36, "HSE06": 3.27}}, "structure_in_r²SCAN+rVV10": {"about": "The atoms within 3.9 Å of the defect at the lowest of the wall's places, in Å from it.", "atoms": ["W 0.000 0.000 0.000", "O -1.329 0.000 1.191", "O 1.449 0.000 1.215", "O 0.169 1.893 -0.180", "O 0.169 -1.893 -0.180", "O -1.099 0.000 -1.572", "O 1.641 0.000 -1.520", "Pb 2.785 2.025 0.231", "Pb 2.785 -2.025 0.231", "Pb 0.008 2.028 -2.804", "Pb 0.008 -2.028 -2.804", "Pb -3.099 1.952 0.202", "Pb -3.099 -1.952 0.202", "Pb -0.362 1.959 3.114", "Pb -0.362 -1.959 3.114"]}, "notes_on_the_results": {"doubts": ["The potential steps by 0.14 V at the wall, and the periodic cell distorts that, which can move this charged defect's energies by about 0.14 eV."]}, "run_times": ["r²SCAN+rVV10 relaxation of the unit cell in our DFT code, with starts or steps proposed by the learned potential PET-MAD, and its Berry phases (5 atoms): 31 s on 8 vCPUs (AMD EPYC).", "r²SCAN+rVV10 relaxations and elastic bands of a clean wall in our DFT code, with starts or steps proposed by the learned potential PET-MAD (65 atoms): 1,743 s on 8 vCPUs (AMD EPYC).", "r²SCAN+rVV10 single points in our DFT code, with a search for lower electronic states (65 atoms): 338 s on 8 vCPUs (AMD EPYC).", "r²SCAN+rVV10 relaxations of the clean wall in the defect's cell, in our DFT code, with starts or steps proposed by the learned potential PET-MAD (260 atoms): 1,475 s on 32 vCPUs (AMD EPYC).", "r²SCAN+rVV10 relaxations of the defect with the wall at one place, in our DFT code, with starts or steps proposed by the learned potential PET-MAD, 10 runs (260 atoms): 464 to 3,371 s each on 16 vCPUs (AMD EPYC, AMD EPYC 9755, Intel Xeon).", "r²SCAN+rVV10 relaxations in our DFT code, where the defect's forms at the wall's places differed, from each other's: 6 s on 16 vCPUs (AMD EPYC).", "r²SCAN+rVV10 single points in our DFT code, with a search for lower electronic states, 2 runs (260 atoms): 1,454 to 3,359 s each on 16 vCPUs (AMD EPYC).", "r²SCAN single points in our DFT code, with a search for lower electronic states, 2 runs (260 atoms): 1,357 to 4,741 s each on 16 vCPUs (AMD EPYC, Intel Xeon).", "PBEsol single points in our DFT code, with a search for lower electronic states, 2 runs (260 atoms): 357 to 714 s each on 16 vCPUs (AMD EPYC).", "LDA single points in our DFT code, with a search for lower electronic states, 2 runs (260 atoms): 306 to 1,441 s each on 16 vCPUs (AMD EPYC, Intel Xeon).", "HSE06 single points in our DFT code, with a search for lower electronic states (260 atoms): 188 s on one H200.", "HSE06 single points in our DFT code, with a search for lower electronic states (260 atoms): 356 s on one H100."]}